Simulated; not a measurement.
{"formula": "C12H17N3O2S", "space_group": "Pc", "property": "electric field gradients and quadrupole couplings", "method": {"name": "r²SCAN+rVV10", "program": "dft", "known_error": "In our tests on 74 crystals, 83 quadrupole couplings of various elements lay typically 10% from the measured ones, and within 25% four times in five, though small ones can be far off."}, "notes": ["The gradients are for atoms at rest. Vzz is the tensor's principal value of largest size. A coupling is the size of eQVzz/h, for the isotope's tabulated quadrupole moment Q (Stone, IAEA, INDC(NDS)-0833, 2021). A site's number counts its element's sites in the structure's order.", "Our tests had no ²H, and no ¹⁴N in a molecule. Where water or a CH₃, NH₃ or NH₄ group turns, a measured coupling is an average, and can be far smaller.", "The remaining notes are on the crystal's structure and ground state.", "In a crystal of molecules, the gap in r²SCAN+rVV10 was typically 35 to 45% narrower than by G₀W₀ in our tests."], "values": {"sites": {"C1": {"Vzz_1e21_V_per_m2": -3.36, "asymmetry": 0.11}, "C2": {"Vzz_1e21_V_per_m2": 2.49, "asymmetry": 0.48}, "C3": {"Vzz_1e21_V_per_m2": 1.51, "asymmetry": 0.43}, "C4": {"Vzz_1e21_V_per_m2": -0.63, "asymmetry": 0.12}, "C5": {"Vzz_1e21_V_per_m2": 0.86, "asymmetry": 0.64}, "C6": {"Vzz_1e21_V_per_m2": 3.18, "asymmetry": 0.1}, "C7": {"Vzz_1e21_V_per_m2": -3.36, "asymmetry": 0.11}, "C8": {"Vzz_1e21_V_per_m2": 1.36, "asymmetry": 0.37}, "C9": {"Vzz_1e21_V_per_m2": 4.62, "asymmetry": 0.08}, "C10": {"Vzz_1e21_V_per_m2": 0.7, "asymmetry": 0.27}, "C11": {"Vzz_1e21_V_per_m2": 3.42, "asymmetry": 0.21}, "C12": {"Vzz_1e21_V_per_m2": 2.28, "asymmetry": 0.71}, "H1": {"Vzz_1e21_V_per_m2": 2.84, "asymmetry": 0.03, "isotope": "2H", "quadrupole_coupling_size_MHz": 0.197, "highest_NQR_line_MHz": 0.149}, "H2": {"Vzz_1e21_V_per_m2": 2.75, "asymmetry": 0.03, "isotope": "2H", "quadrupole_coupling_size_MHz": 0.19, "highest_NQR_line_MHz": 0.144}, "H3": {"Vzz_1e21_V_per_m2": 2.79, "asymmetry": 0.03, "isotope": "2H", "quadrupole_coupling_size_MHz": 0.193, "highest_NQR_line_MHz": 0.146}, "H4": {"Vzz_1e21_V_per_m2": 2.86, "asymmetry": 0.05, "isotope": "2H", "quadrupole_coupling_size_MHz": 0.198, "highest_NQR_line_MHz": 0.151}, "H5": {"Vzz_1e21_V_per_m2": 3.0, "asymmetry": 0.1, "isotope": "2H", "quadrupole_coupling_size_MHz": 0.208, "highest_NQR_line_MHz": 0.161}, "H6": {"Vzz_1e21_V_per_m2": 2.68, "asymmetry": 0.08, "isotope": "2H", "quadrupole_coupling_size_MHz": 0.185, "highest_NQR_line_MHz": 0.142}, "H7": {"Vzz_1e21_V_per_m2": 2.79, "asymmetry": 0.09, "isotope": "2H", "quadrupole_coupling_size_MHz": 0.193, "highest_NQR_line_MHz": 0.149}, "H8": {"Vzz_1e21_V_per_m2": 2.68, "asymmetry": 0.08, "isotope": "2H", "quadrupole_coupling_size_MHz": 0.185, "highest_NQR_line_MHz": 0.142}, "H9": {"Vzz_1e21_V_per_m2": 2.69, "asymmetry": 0.06, "isotope": "2H", "quadrupole_coupling_size_MHz": 0.186, "highest_NQR_line_MHz": 0.142}, "H10": {"Vzz_1e21_V_per_m2": 2.8, "asymmetry": 0.03, "isotope": "2H", "quadrupole_coupling_size_MHz": 0.194, "highest_NQR_line_MHz": 0.147}, "H11": {"Vzz_1e21_V_per_m2": 2.84, "asymmetry": 0.04, "isotope": "2H", "quadrupole_coupling_size_MHz": 0.196, "highest_NQR_line_MHz": 0.149}, "H12": {"Vzz_1e21_V_per_m2": 2.67, "asymmetry": 0.08, "isotope": "2H", "quadrupole_coupling_size_MHz": 0.184, "highest_NQR_line_MHz": 0.142}, "H13": {"Vzz_1e21_V_per_m2": 2.78, "asymmetry": 0.03, "isotope": "2H", "quadrupole_coupling_size_MHz": 0.192, "highest_NQR_line_MHz": 0.145}, "H14": {"Vzz_1e21_V_per_m2": 3.41, "asymmetry": 0.19, "isotope": "2H", "quadrupole_coupling_size_MHz": 0.236, "highest_NQR_line_MHz": 0.188}, "H15": {"Vzz_1e21_V_per_m2": 2.91, "asymmetry": 0.14, "isotope": "2H", "quadrupole_coupling_size_MHz": 0.201, "highest_NQR_line_MHz": 0.158}, "H16": {"Vzz_1e21_V_per_m2": 3.44, "asymmetry": 0.2, "isotope": "2H", "quadrupole_coupling_size_MHz": 0.238, "highest_NQR_line_MHz": 0.19}, "H17": {"Vzz_1e21_V_per_m2": 2.88, "asymmetry": 0.09, "isotope": "2H", "quadrupole_coupling_size_MHz": 0.199, "highest_NQR_line_MHz": 0.153}, "O1": {"Vzz_1e21_V_per_m2": 17.3, "asymmetry": 0.7, "isotope": "17O", "quadrupole_coupling_size_MHz": 10.7, "highest_NQR_line_MHz": 2.98}, "O2": {"Vzz_1e21_V_per_m2": 14.7, "asymmetry": 0.66, "isotope": "17O", "quadrupole_coupling_size_MHz": 9.08, "highest_NQR_line_MHz": 2.54}, "N1": {"Vzz_1e21_V_per_m2": -7.73, "asymmetry": 0.23, "Vzz_axis": "at 88° to the line to its nearest atom, an H", "isotope": "14N", "quadrupole_coupling_size_MHz": 3.82, "highest_NQR_line_MHz": 3.09}, "N2": {"Vzz_1e21_V_per_m2": -10.1, "asymmetry": 0.42, "Vzz_axis": "at 90° to the line to its nearest atom, an H", "isotope": "14N", "quadrupole_coupling_size_MHz": 4.98, "highest_NQR_line_MHz": 4.27}, "N3": {"Vzz_1e21_V_per_m2": -9.98, "asymmetry": 0.53, "Vzz_axis": "at 41° to its shortest bond (to C)", "isotope": "14N", "quadrupole_coupling_size_MHz": 4.93, "highest_NQR_line_MHz": 4.35}, "S": {"Vzz_1e21_V_per_m2": 21.4, "asymmetry": 0.43, "isotope": "33S", "quadrupole_coupling_size_MHz": 35.9, "highest_NQR_line_MHz": 18.5}}}, "structure": {"cell": {"a": 8.549, "b": 7.968, "c": 9.889, "beta": 103.14}, "sites": [["C", "2a", 0, -0.0022, 0], ["C", "2a", 0.0438, 0.3131, 0.4863], ["C", "2a", 0.0483, 0.1631, 0.9849], ["C", "2a", 0.0884, 0.1365, 0.4651], ["C", "2a", 0.1268, 0.3977, 0.6169], ["C", "2a", 0.1848, 0.192, 0.9352], ["C", "2a", 0.2221, 0.1033, 0.409], ["C", "2a", 0.2716, 0.0609, 0.8949], ["C", "2a", 0.4152, 0.2147, 0.2941], ["C", "2a", 0.5853, 0.1827, 0.6768], ["C", "2a", 0.6244, 0.3395, 0.6046], ["C", "2a", 0.7509, 0.3891, 0.1822], ["H", "2a", 0.0949, 0.5299, 0.618], ["H", "2a", 0.0936, 0.3348, 0.7045], ["H", "2a", 0.2571, 0.385, 0.632], ["H", "2a", 0.2255, 0.32, 0.9278], ["H", "2a", 0.3765, 0.0865, 0.8549], ["H", "2a", 0.3645, 0.1471, 0.1981], ["H", "2a", 0.4531, 0.3393, 0.2699], ["H", "2a", 0.5188, 0.1461, 0.3543], ["H", "2a", 0.5153, 0.4064, 0.5541], ["H", "2a", 0.5197, 0.093, 0.6015], ["H", "2a", 0.5119, 0.2145, 0.75], ["H", "2a", 0.6891, 0.308, 0.5245], ["H", "2a", 0.6948, 0.1211, 0.7338], ["H", "2a", 0.783, 0.4031, 0.7981], ["H", "2a", 0.8034, 0.0635, 0.0504], ["H", "2a", 0.8847, 0.1864, 0.2702], ["H", "2a", 0.9778, 0.2657, 0.0113], ["O", "2a", 0.296, 0.241, 0.3724], ["O", "2a", 0.8685, 0.0397, 0.5487], ["N", "2a", 0.7236, 0.4506, 0.7053], ["N", "2a", 0.86, 0.3094, 0.2828], ["N", "2a", 0.9367, 0.3945, 0.3988], ["S", "2a", 0.6564, 0.2828, 0.0384]], "relaxed_in": "r²SCAN+rVV10", "starting_structure": "a measured one from the Crystallography Open Database"}, "ground_state": {"method": "r²SCAN+rVV10", "program": "dft", "energy_above_hull_meV_per_atom": 205, "magnetic_order": "none"}, "notes_on_the_results": {"notes": ["By Löwdin's projections, N1's p orbital along the axis of Vzz holds 1.59 electrons, and the two across it 1.23 each on average; N2's p orbital along the axis of Vzz holds 1.62 electrons, and the two across it 1.17 each on average; N3's p orbital along the axis of Vzz holds 1.56 electrons, and the two across it 1.11 each on average. These counts move charge from anions to cations, so they compare only between sites with like neighbours, and to about 0.03 electron. In our tests such counts followed large changes of a gradient, but not always those of about 10%.", "The remaining notes are on the crystal's structure and ground state.", "Its volume ends 6% smaller than in the measured structure from which it began. The calculation leaves out thermal and zero-point expansion."]}, "run_times": {"this_property": ["r²SCAN+rVV10 single point with electric field gradients (70 atoms, 60 k-points): 35 s on 16 vCPUs (AMD EPYC).", "r²SCAN+rVV10 single point (70 atoms, 60 k-points): 58 s on 16 vCPUs (AMD EPYC).", "Together these used 25 vCPU-minutes."]}}